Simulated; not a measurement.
{"formula": "SrPdIn2", "space_group": "Cmcm", "property": "vacancy", "of": {"defect": "Pd vacancy", "charge": 0}, "method": {"name": "r²SCAN supercell, relaxed in a fixed cell", "program": "dft", "known_error": "In 25 pure metals the vacancy's energy was 0.3 eV from the measured one on average and up to 1.1 eV off; no alloy or metallic compound was checked, and of magnetic compounds only two oxides, whose O vacancies were 0.3 and 0.9 eV too high."}, "notes": ["It is in a supercell of 48 atoms that repeats every 11.0 Å.", "In the compound the chemical potential of Pd is at most its element's, and wherever it is lower, the vacancy costs less by as much."], "values": {"formation_energy_with_its_atom_put_in_its_element_eV": 1.65, "the_same_with_no_atom_moved_eV": 1.73, "element_as": "fcc Pd (space group Fm-3m, ferromagnetic in r²SCAN, unlike the real metal; the moments lower that metal by about 10 meV per Pd atom)", "change_of_net_moment_muB": 0.0}, "structure": {"cell": {"a": 4.53, "b": 11.004, "c": 7.934}, "sites": [["Sr", "4c", 0, 0.0592, 0.25], ["Pd", "4c", 0, 0.78, 0.25], ["In", "8f", 0, 0.3461, 0.0548]], "relaxed_in": "r²SCAN", "starting_structure": "a calculated one from the Materials Project"}, "ground_state": {"method": "r²SCAN", "program": "dft", "energy_above_hull_meV_per_atom": 0, "magnetic_order": "none"}, "notes_on_the_results": {"notes": ["Relaxing moves the nearest atoms: 6 In by between 0.09 Å inwards and 0.03 Å outwards; 3 Sr by 0.03 to 0.20 Å inwards.", "A learned potential (PET-OMat) gave DFT its first guess, and found no other low minimum by pushing the atoms around this vacancy."]}, "run_times": {"this_property": ["The learned potential PET-OMat, relaxations of a supercell with a vacancy (47 atoms, 1 defect position): 28 s on 16 vCPUs (AMD EPYC).", "r²SCAN relaxation in a fixed cell, 2 runs (16 k-points, 4 steps): 43 s (48 atoms) and 55 s (47 atoms) on 16 vCPUs (Intel Xeon).", "r²SCAN single point, 5 runs: from 24 s (47 atoms, 16 k-points, spin-polarised) to 1.9 min (47 atoms, 144 k-points) on 16 vCPUs, summing to 4.6 min.", "r²SCAN single point (8 atoms, 96 k-points): 23 s on 4 vCPUs (Intel Xeon).", "Together these used 1.8 vCPU-hours.", "Its runs, timed or not, include those on the perfect crystal, but not any shared ones behind its element's energy."]}}